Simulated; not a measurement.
{"formula": "Sr3Zn2Al7", "space_group": "R-3m", "property": "electric field gradients and quadrupole couplings", "method": {"name": "r²SCAN", "program": "dft", "known_error": "In our tests on 74 crystals, 83 quadrupole couplings of various elements lay typically 10% from the measured ones, and within 25% four times in five, though small ones can be far off."}, "notes": ["The gradients are for atoms at rest. Vzz is the tensor's principal value of largest size. A coupling is the size of eQVzz/h, for the isotope's tabulated quadrupole moment Q (Stone, IAEA, INDC(NDS)-0833, 2021). A site's number counts its element's sites in the structure's order."], "caution": "Some of these results are doubtful; see the notes after them.", "values": {"sites": {"Sr1": {"Vzz_1e21_V_per_m2": 2.52, "asymmetry": 0.0, "isotope": "87Sr", "quadrupole_coupling_size_MHz": 18.6, "highest_NQR_line_MHz": 3.09}, "Sr2": {"Vzz_1e21_V_per_m2": -0.21, "asymmetry": 0.0, "isotope": "87Sr", "quadrupole_coupling_size_MHz": 1.56, "highest_NQR_line_MHz": 0.261}, "Zn": {"Vzz_1e21_V_per_m2": -3.59, "asymmetry": 0.0, "isotope": "67Zn", "quadrupole_coupling_size_MHz": 10.6, "highest_NQR_line_MHz": 3.17}, "Al1": {"Vzz_1e21_V_per_m2": 0.93, "asymmetry": 0.0, "Vzz_axis": "along c", "isotope": "27Al", "quadrupole_coupling_size_MHz": 3.31, "highest_NQR_line_MHz": 0.993}, "Al2": {"Vzz_1e21_V_per_m2": 0.9, "asymmetry": 0.27, "Vzz_axis": "at 65° to its shortest bond (to Zn)", "isotope": "27Al", "quadrupole_coupling_size_MHz": 3.21, "highest_NQR_line_MHz": 0.948}}}, "structure": {"cell": {"a": 5.777, "c": 26.714}, "sites": [["Sr", "3a", 0, 0, 0], ["Sr", "6c", 0, 0, 0.142], ["Zn", "6c", 0, 0, 0.3353], ["Al", "3b", 0, 0, 0.5], ["Al", "18h", 0.1638, 0.8362, 0.2546]], "relaxed_in": "r²SCAN", "starting_structure": "a calculated one from the Alexandria database"}, "ground_state": {"method": "r²SCAN", "program": "dft", "energy_above_hull_meV_per_atom": 35, "magnetic_order": "none"}, "notes_on_the_results": {"notes": ["At Al1, a coarser mesh of k-points changes the gradient by 7%.", "By Löwdin's projections, Al1's p orbital along the axis of Vzz holds 0.62 electrons, and the two across it 0.75 each on average; Al2's p orbital along the axis of Vzz holds 0.70 electrons, and the two across it 0.85 each on average. These counts move charge from anions to cations, so they compare only between sites with like neighbours, and to about 0.03 electron. In our tests an imbalance of under 0.2 electron followed the gradient poorly.", "At Sr1, Sr2 and Zn, a coarser mesh of k-points may change the gradient by up to a quarter, or by 0.04 × 10²¹ V/m² where it is small."]}, "run_times": {"this_property": ["r²SCAN single point with electric field gradients (12 atoms, 864 k-points): 10 s on 16 vCPUs (AMD EPYC).", "r²SCAN single point with electric field gradients (12 atoms, 392 k-points): 16 s on 4 vCPUs (AMD EPYC).", "r²SCAN single point (12 atoms, 392 k-points): 23 s on 4 vCPUs (AMD EPYC).", "Together these used 5.3 vCPU-minutes."]}}